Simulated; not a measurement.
{"property": "binding of a point defect to a dislocation", "host": "AlSb", "host_structure": "zinc-blende", "dislocation": "30° Shockley partial", "burgers_vector": "1/6⟨112⟩, 2.52 Å long", "line": "⟨110⟩", "glide_plane": "{111}", "core": "Sb core", "form": "glide set, with its core atoms paired along the line", "defect": "C in place of Sb", "series": ["Substitutes for Sb, and its vacancy, at the 30° Shockley partial (Sb core) in AlSb, by defect", "C in place of Sb at the dislocations of AlSb, by dislocation"], "definition": "The defect's energy in the perfect crystal less that at its best place found at the core, each over the same cell without it, so that a positive value means attraction. The defect is defined by the atoms added and removed, and may take any shape. The main value has the Fermi level at the middle of each method's own gap, and on each side the charge that HSE06 makes stable there, among those found. The cores' own bands keep their filling.", "cell": "A periodic cell of 576 atoms, 17.5 Å long along the line, has two straight dislocations of opposite sign, joined by a ribbon of intrinsic stacking fault. Each lies 21 Å from the nearest other, and the cell was strained to cancel its mean stress, except along the line. The two cores are chemically unlike, and can carry opposite charges, which shifts each one's electrostatic potential. One dislocation takes the defect.", "method": "Plane-wave PAW DFT in our DFT code, at 0 K, with no vibrations or spin–orbit coupling. Every run has a cutoff of 330 eV (the middle of its fade, and below the program's default for many elements), with our DFT code's larger frozen core for Sb, and Gaussian smearing of 0.01 eV. r²SCAN relaxed the structures, at its own lattice. The values in HSE06 and a dielectric-dependent r²SCAN hybrid (9.7% exact exchange, which is 1/ε∞ in r²SCAN) are single points on those. Each supercell's energy follows our DFT code's search for lower electronic states, magnetic ones included. The reference is a perfect supercell of 576 atoms with the same length along the line. Forces are under 0.02 eV/Å, at the k-point (¼, ¼, ¼). Charged cells have Kumagai and Oba's correction, with r²SCAN's static permittivity (a mean of 11.6), and the two cells are aligned by the potential at the atoms farthest from the cores. A charge counts only where our own test finds its carriers bound to the defect, and not spread through the cell or along a core. A carrier that only a hybrid's own relaxation would trap is missed.", "search": "At the core the learned potential PET-MAD made 62 relaxations, from unlike sites and from random leaps. At each charge of the main search another learned potential relaxed 42 starts. DFT relaxed 23 structures: the lowest of those and some sites picked for their strain or bonding, and at other charges its own lowest and some with a bond opened. The perfect crystal was searched likewise, with 4 in DFT.", "known_errors": "This kind of calculation missed its small check against measurements. In Si, r²SCAN binds neutral O 44% and neutral B 90% more strongly than measured, and neutral Au 53% more weakly, though measurements average over sites. A weaker check of sites, mostly against images of nitride alloys, passed with 9 of 10: in eight cases in GaN, AlN and diamond (four from one experiment) r²SCAN puts the solute on the observed side of the core, as its size alone would, and in GaN it picks the dislocation that gathers more Al, but not the one that gathers more Mg. Binding energies in other hosts, and the charge levels, are unchecked. In 15 repeats, a cell with 1.8 times the atoms changed r²SCAN's binding by 0.025 eV (3%) on average, and by up to 0.08 eV (20%) for a charged dopant in GaAs. In 5, a longer line changed it by 0.016 eV (1%) on average. In 29 random cases, two searches from different seeds, one twice as wide and neither with exchanges of atoms, gave main values within 0.05 eV in 25. For a vacancy and an interstitial in SiC they differed by 0.6 and 0.7 eV (19 and 66%). In 6 cases the energy at some charge differed by over 0.1 eV, so the other charges and the levels are less sure. On 67 bindings in 14 semiconductors, r²SCAN in VASP differed by 0.024 eV (2%) on average, and at most by 0.18 eV (43%), for Cu in InP. That leaves out five in which VASP ended in another spin state, and those in which it gave no value. In 58 tests of r²SCAN, PBEsol and RPBE on small cells, these settings gave forces within 0.5% of those at 600 eV with the default cores.", "doubts": ["A charged defect's binding here includes the electrostatic potential of a charged line, which depends on the distance to the other core, and in a real crystal on its screening."], "charge": {"at_the_core": -1, "in_the_perfect_crystal": -1}, "binding_energy_eV": {"r²SCAN": 0.73, "HSE06": 0.75, "dielectric-dependent r²SCAN hybrid": 0.76}, "agreement": "All find attraction. They span 0.03 eV, or 4% of their mean size.", "by_charge": {"+1": {"r²SCAN at the core": "leaves holes in a band", "r²SCAN in the perfect crystal": "leaves holes in a band"}, "0": {"r²SCAN at the core": "leaves holes in a band", "r²SCAN in the perfect crystal": "leaves holes in a band"}, "−1": {"r²SCAN at the core": "4 Al at 2.01–2.03 Å, 0.0 μB", "r²SCAN in the perfect crystal": "4 Al at 2.04–2.05 Å, 0.0 μB", "binding_eV": {"r²SCAN": 0.73, "HSE06": 0.75}}, "−2": {"r²SCAN at the core": "4 Al at 2.01–2.03 Å, 1.0 μB, but not stable while the clean core is neutral, so the core itself may hold these carriers", "r²SCAN in the perfect crystal": "not calculated"}, "−3": {"r²SCAN at the core": "4 Al at 2.00–2.03 Å, 0.0 μB, but not stable while the clean core is neutral, so the core itself may hold these carriers", "r²SCAN in the perfect crystal": "not calculated"}}, "charge_levels": {"about": "Transitions between the charges that count, in eV above the perfect crystal's valence edge, so with no shallow, hydrogen-like ones. HSE06 has only the charges that r²SCAN makes stable in or near its gap, at the core or in the crystal. The core's are given only within the window in which the clean core stays neutral, as judged by the clean array's bands and by opening a bond to trap two carriers.", "r²SCAN": {"crystal's_gap": 1.52, "in_the_perfect_crystal": "none found", "window": [0.14, 0.78], "at_the_core": "none found", "binding_eV_with_the_Fermi_level_at_the_window's_ends": [0.73, 0.73]}, "HSE06": {"crystal's_gap": 1.79, "in_the_perfect_crystal": "none found", "window": [0.14, 1.01], "at_the_core": "none found", "binding_eV_with_the_Fermi_level_at_the_window's_ends": [0.75, 0.75]}}, "by_place": {"about": "r²SCAN's binding at each unlike place that it relaxed, with the charge −1 there and in the perfect crystal.", "columns": ["x from the core's middle (Å)", "y", "the clean site's volume (% over the crystal's)", "nearest atoms", "binding (eV)"], "rows": [[1.2, -4.6, -4.5, "4 Al at 2.01–2.03 Å", 0.73], [1.2, -4.6, 1.4, "4 Al at 2.01–2.03 Å", 0.71], [-2.6, -4.5, -2.5, "4 Al at 2.01–2.05 Å", 0.47], [3.6, -0.9, -3.8, "4 Al at 2.01–2.04 Å", 0.45], [1.1, -4.5, 1.4, "4 Al at 2.03–2.07 Å", 0.06], [10.7, 9.8, 0.0, "4 Al at 2.04–2.05 Å", 0.0, "between the dislocations"], [-0.2, -1.1, 7.6, "3 Al + 1 Sb at 2.01–2.39 Å", -0.38], [-0.1, -1.2, 8.3, "3 Al + 1 Sb at 2.01–2.39 Å", -0.38]]}, "structures_in_r²SCAN": {"about": "Of the main states. Atoms are given in Å from the guest, with z along the line, and at the core y normal to {111}. The crystal's nearest neighbours are 2.68 Å apart. A Löwdin charge depends on its basis, and suits only a comparison of the two places.", "clean_core": {"period_ang": 8.74, "in_8.74_ang_of_line": {"rings_of_3_4_5_or_7_atoms": {"5": 3}, "atoms_without_their_four_usual_neighbours": {"Sb bonded to 3 Al and 1 Sb": 2}}, "shortest_and_longest_bonds_ang": {"Al–Sb": [2.63, 2.77], "Sb–Sb": [2.93, 2.93]}, "least_and_greatest_bond_angle_deg": [92, 124]}, "at_the_core": {"ang_from_the_core's_middle": 4.8, "side": "the extra half-plane's (compressed)", "clean_site's_Voronoi_volume_percent_over_the_crystal's": -4.5, "clean_site's_neighbours": {"Al": 4}, "electron's_potential_energy_at_the_clean_site_over_the_far_atoms'_eV": -0.04, "nearest_atoms": "4 Al at 2.01–2.03 Å", "ang_off_its_site": 0.06, "host_atoms_that_moved_over_0.3_bonds": 0, "Lowdin_charge_e": -1.04, "moment_added_to_the_cell_muB": 0.0, "charge_correction_eV": 0.05, "atoms": ["C 0.00 0.00 0.00", "Al -1.02 0.69 -1.58", "Al 0.01 -2.01 0.01", "Al 1.87 0.76 -0.14", "Al -0.97 0.69 1.65", "Sb -1.20 3.40 1.49", "Sb -1.28 3.41 -1.41", "Sb 3.55 0.16 1.93", "Sb 1.17 -3.30 2.11", "Sb 1.18 -3.29 -2.12", "Sb -2.42 -3.31 0.14", "Sb -3.65 0.08 -1.87", "Sb -0.11 0.20 -4.20", "Sb 3.55 0.17 -2.27", "Sb -0.10 0.19 4.24", "Sb 2.36 3.51 -0.35", "Sb -3.59 0.10 2.33"]}, "in_the_perfect_crystal": {"nearest_atoms": "4 Al at 2.04–2.05 Å", "ang_off_its_site": 0.0, "host_atoms_that_moved_over_0.3_bonds": 0, "Lowdin_charge_e": -1.01, "moment_added_to_the_cell_muB": 0.0, "charge_correction_eV": 0.05, "atoms": ["C 0.00 0.00 0.00", "Al 0.00 -2.04 0.00", "Al 1.92 0.68 0.00", "Al -0.96 0.68 1.67", "Al -0.96 0.68 -1.67", "Sb 1.20 -3.43 2.08", "Sb 3.63 0.01 2.08", "Sb 1.20 -3.43 -2.08", "Sb -1.21 3.40 2.11", "Sb -2.40 -3.43 0.00", "Sb -3.61 0.01 2.11", "Sb -3.61 0.01 -2.11", "Sb 3.63 0.01 -2.08", "Sb 2.43 3.41 0.00", "Sb -1.21 3.40 -2.11", "Sb -0.02 0.02 4.21", "Sb -0.02 0.02 -4.21"]}}, "run_times": ["r²SCAN relaxation of the host alone in the dipole's cell, with a search for lower electronic states, in our DFT code (576 atoms): 37 s on one H100.", "a search of a defect's sites and shapes, with the learned potential PET-MAD, 2 runs (576 atoms): 232 to 257 s each on 16 vCPUs (AMD EPYC, Intel Xeon).", "r²SCAN relaxation of the defect in the dipole's cell, with a search for lower electronic states, in our DFT code, 23 runs (576 atoms): 35 to 93 s each on one H100.", "relaxations with a learned potential, and not DFT, 8 runs (576 atoms): 6 to 17 s each on one shared H100.", "r²SCAN relaxation of the host after the guest has left, in the dipole's cell, with a search for lower electronic states, in our DFT code (576 atoms): 52 s on one H100.", "HSE06 single point of the defect in the dipole's cell, with a search for lower electronic states, in our DFT code, 2 runs (576 atoms): 65 to 68 s each on one H100.", "HSE06 single point of the host alone in the dipole's cell, with a search for lower electronic states, in our DFT code (576 atoms): 66 s on one H100.", "r²SCAN relaxation of carriers that the clean core traps, in the dipole's cell, with a search for lower electronic states, in our DFT code, 2 runs (576 atoms): 40 to 42 s each on one H100.", "HSE06 single point of carriers that the clean core traps, in the dipole's cell, with a search for lower electronic states, in our DFT code (576 atoms): 70 s on one H100.", "dielectric-dependent r²SCAN hybrid single point of the defect in the dipole's cell, with a search for lower electronic states, in our DFT code (576 atoms): 91 s on one H100.", "dielectric-dependent r²SCAN hybrid single point of the host alone in the dipole's cell, with a search for lower electronic states, in our DFT code (576 atoms): 89 s on one H100.", "r²SCAN relaxation of the host alone in the perfect supercell, with a search for lower electronic states, in our DFT code (576 atoms): 31 s on one H100.", "r²SCAN relaxation of the defect in the perfect supercell, with a search for lower electronic states, in our DFT code, 4 runs (576 atoms): 34 to 42 s each on one H100.", "HSE06 single point of the defect in the perfect supercell, with a search for lower electronic states, in our DFT code (576 atoms): 71 s on one H100.", "HSE06 single point of the host alone in the perfect supercell, with a search for lower electronic states, in our DFT code (576 atoms): 67 s on one H100.", "dielectric-dependent r²SCAN hybrid single point of the defect in the perfect supercell, with a search for lower electronic states, in our DFT code (576 atoms): 94 s on one H100.", "dielectric-dependent r²SCAN hybrid single point of the host alone in the perfect supercell, with a search for lower electronic states, in our DFT code (576 atoms): 93 s on one H100."]}